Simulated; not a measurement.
{"material": "SrAu5", "space_group": "P6/mmm (191)", "method": "Plane-wave PAW DFT in our DFT code, on a perfect, fully ordered crystal, which may really be disordered, or stable only at another pressure or temperature. The main method, r²SCAN, relaxed it at 0 K within its space group, and searched its primitive cell for a lower electronic or magnetic state. Its Fermi surface is in r²SCAN, PBEsol, LAK (the meta-GGA of Lebeda, Aschebrock and Kümmel), HSE06 and r²SCAN with spin–orbit coupling, all from that structure and any moments, with no further search. Spin–orbit coupling is left out unless it's named. The interpolated bands were cut into sheets at a row of energies, for a thermal mean at 295 K, and Chambers's formula was summed over the electrons' semiclassical orbits on them, without magnetic breakdown. Except in any section on phonons, the scattering isn't calculated. Every state is assumed to have either the same mean free path λ or the same relaxation time, whose size then cancels from the weak-field Hall coefficient. In r²SCAN, PBEsol, LAK, HSE06 and r²SCAN with spin–orbit coupling the sheets are the program's coarser ones, since the run with the usual ones failed. The Hall tensors for assumed scattering in r²SCAN, PBEsol, LAK, HSE06 and r²SCAN with spin–orbit coupling, at 295 K, and any bands' parts of them, come instead from further runs, in which our own code summed the weak-field limit of Chambers's formula over the sheets' triangles, with no orbits. Those sheets were cut at the usual accuracy, though in r²SCAN, PBEsol, LAK, HSE06 and r²SCAN with spin–orbit coupling without the program's optional refinement.", "definitions": "The Hall tensor R is that of E = (R B) × J, and is negative for electrons. Its mean is a third of its trace. The Hall density is 1/|eR|, from that mean, and counts the carriers only for a single round pocket. ρλ is the resistivity times an equal path, and its mean is that of the mean conductivity. The Hall mobility is the size of the mean R over the mean resistivity, so in an anisotropic metal it mixes directions. It's left out where the anisotropy is extreme, or puts it above the mobility for every choice of axes. The ballistic conductance is per area of the named plane. x lies along a, y in the plane of a and b, and z at right angles to both.", "tests": "Our tests, as shares of a Hall tensor's largest component (or of 0.5e-10 m³/C, if that is more), for assumed scattering: in the main method, finer meshes and sheets moved about 4,000 metals' tensors at 0 K by a median 0.3%, about one in 100 by over 10%, and the worst by 56%. Our own sum over the triangles stands in for the orbits where the usual sheets failed, where ρλ differs over tenfold between directions, or where the tensors at 0 and 295 K lie very far apart. In PBEsol, VASP with BoltzTraP2 repeated 131 cells of up to 8 atoms within a median 2.5% for equal paths and 5% for equal times, though a tenth were over about 20% off, and the worst 73%. The finer settings moved the mean transverse magnetoresistance at 100 T nm by a median 0.3% of itself and up to 20%, where it's over 0.001%. HSE06's k-mesh is twice as coarse as the others', and neither it nor the phonons' meshes were tested.", "lab_check": "Our Hall coefficients missed their lab check, which was fixed beforehand for equal paths. In 15 nonmagnetic compounds at room temperature, two of them silicides and none an aluminide, the main method's differed from the measured ones by a median 59%, with one sign wrong, and 5 of 14 elements' signs were wrong too. For equal times the compounds' differed by 57%, with no sign wrong. With the phonons' own scattering they differed by 39%, with no sign wrong, in the 14 that gave a value. Most of the measurements are of films or were read off figures, and three doubtful ones were left out. Other studies of three of our worst misses, which we looked for only afterwards, differ from those used by up to tenfold and lie nearer to ours, so these figures may overstate our errors up to twofold.", "series": ["The Au–Sr system: Hall coefficients", "Crystals in P6/mmm with 2+3 Au and 1 X in the primitive cell: Hall coefficients", "Crystals in P6/mmm with 1 Sr and 2+3 X in the primitive cell: Hall coefficients"], "with_the_phonons'_scattering": "Its phonons weren't calculated, so its stability is unchecked too.", "Hall_coefficient_at_295_K_for_assumed_scattering_1e-10_m3_C": {"r²SCAN": {"equal_mean_free_paths": {"field along a": -2.27, "field along c": -4.47, "mean": -3.0}, "equal_relaxation_times": {"field along a": -0.293, "field along c": -1.95, "mean": -0.844}}, "PBEsol": {"equal_mean_free_paths": {"field along a": -2.54, "field along c": -4.87, "mean": -3.32}, "equal_relaxation_times": {"field along a": -0.388, "field along c": -2.43, "mean": -1.07}}, "LAK": {"equal_mean_free_paths": {"field along a": -1.88, "field along c": -4.02, "mean": -2.6}, "equal_relaxation_times": {"field along a": -0.113, "field along c": -1.51, "mean": -0.578}}, "HSE06": {"equal_mean_free_paths": {"field along a": -2.33, "field along c": -4.55, "mean": -3.07}, "equal_relaxation_times": {"field along a": -0.414, "field along c": -2.26, "mean": -1.03}}, "r²SCAN with spin–orbit coupling": {"equal_mean_free_paths": {"field along a": -1.83, "field along c": -6.01, "mean": -3.23}, "equal_relaxation_times": {"field along a": -0.422, "field along c": -3.56, "mean": -1.47}}}, "its_mean_for_equal_paths": {"sign": "All 5 methods with a value have it negative, though they share that assumption.", "range_across_methods_1e-10_m3_C": 0.72, "as_percent_of_their_mean_size": 24.0}, "from_that_mean": {"r²SCAN": {"sign": "as of electrons", "Hall_density_1e22_per_cm3": 2.08, "Hall_density_per_atom": 0.444, "Hall_mobility_for_each_nm_of_path_cm2_V_s": 2.32}, "PBEsol": {"sign": "as of electrons", "Hall_density_1e22_per_cm3": 1.88, "Hall_density_per_atom": 0.401, "Hall_mobility_for_each_nm_of_path_cm2_V_s": 2.42}, "LAK": {"sign": "as of electrons", "Hall_density_1e22_per_cm3": 2.4, "Hall_density_per_atom": 0.513, "Hall_mobility_for_each_nm_of_path_cm2_V_s": 2.09}, "HSE06": {"sign": "as of electrons", "Hall_density_1e22_per_cm3": 2.03, "Hall_density_per_atom": 0.433, "Hall_mobility_for_each_nm_of_path_cm2_V_s": 2.35}, "r²SCAN with spin–orbit coupling": {"sign": "as of electrons", "Hall_density_1e22_per_cm3": 1.93, "Hall_density_per_atom": 0.413, "Hall_mobility_for_each_nm_of_path_cm2_V_s": 2.22}}, "by_band_in_r²SCAN_for_equal_paths": {"about": "The bands near the Fermi level, upwards in energy, but for those with next to no part. Two that a screw axis sticks together on a face of the zone count as one.", "bands": [{"percent_of_the_conductivity": 9.9, "part_of_the_mean_Hall_coefficient_1e-10_m3_C": 2.03}, {"percent_of_the_conductivity": 68.2, "part_of_the_mean_Hall_coefficient_1e-10_m3_C": -3.02}, {"percent_of_the_conductivity": 21.9, "part_of_the_mean_Hall_coefficient_1e-10_m3_C": -2.01}]}, "magnetoresistance": {"about": "The rise of the resistivity in a field, in % and to no finer than 0.001, for equal paths. It depends only on the field times the path. A mean is over fields and currents along x, y and z. These values have no lab check.", "transverse_mean": {"r²SCAN": {"100 T nm": 3.5, "1000 T nm": 64.0}, "PBEsol": {"100 T nm": 3.1, "1000 T nm": 62.0}, "LAK": {"100 T nm": 3.8, "1000 T nm": 65.0}, "HSE06": {"100 T nm": 3.4, "1000 T nm": 63.0}, "r²SCAN with spin–orbit coupling": {"100 T nm": 2.9, "1000 T nm": 63.0}}, "longitudinal_mean": {"r²SCAN": {"100 T nm": 1.8, "1000 T nm": 28.0}, "PBEsol": {"100 T nm": 1.6, "1000 T nm": 27.0}, "LAK": {"100 T nm": 2.0, "1000 T nm": 28.0}, "HSE06": {"100 T nm": 1.7, "1000 T nm": 28.0}, "r²SCAN with spin–orbit coupling": {"100 T nm": 1.4, "1000 T nm": 26.0}}, "in_r²SCAN_at_100_T_nm": {"field along x": {"current along x": 2.0, "current along y": 4.4, "current along z": 3.2}, "field along y": {"current along x": 4.3, "current along y": 2.4, "current along z": 3.2}, "field along z": {"current along x": 2.9, "current along y": 2.9, "current along z": 1.0}}}, "Fermi_surface": {"r²SCAN": {"rho_lambda_1e-16_ohm_m2": {"along a": 17.2, "along c": 8.63, "mean": 12.9}, "mean_speed_1e5_m_s": 10.2, "ballistic_conductance_1e15_S_m2": {"(0001)": 0.713, "(10-10)": 0.47, "(11-20)": 0.487, "(10-11)": 0.654}}, "PBEsol": {"rho_lambda_1e-16_ohm_m2": {"along a": 18.7, "along c": 8.91, "mean": 13.7}, "mean_speed_1e5_m_s": 9.51, "ballistic_conductance_1e15_S_m2": {"(0001)": 0.687, "(10-10)": 0.438, "(11-20)": 0.453, "(10-11)": 0.621}}, "LAK": {"rho_lambda_1e-16_ohm_m2": {"along a": 16.4, "along c": 8.36, "mean": 12.4}, "mean_speed_1e5_m_s": 10.4, "ballistic_conductance_1e15_S_m2": {"(0001)": 0.738, "(10-10)": 0.491, "(11-20)": 0.508, "(10-11)": 0.679}}, "HSE06": {"rho_lambda_1e-16_ohm_m2": {"along a": 17.2, "along c": 8.87, "mean": 13.1}, "mean_speed_1e5_m_s": 11.4, "ballistic_conductance_1e15_S_m2": {"(0001)": 0.698, "(10-10)": 0.471, "(11-20)": 0.485, "(10-11)": 0.642}}, "r²SCAN with spin–orbit coupling": {"rho_lambda_1e-16_ohm_m2": {"along a": 19.8, "along c": 9.47, "mean": 14.5}, "mean_speed_1e5_m_s": 8.97, "ballistic_conductance_1e15_S_m2": {"(0001)": 0.645, "(10-10)": 0.41, "(11-20)": 0.425, "(10-11)": 0.587}}}, "at_0_K": {"Hall_coefficient_1e-10_m3_C": {"r²SCAN": {"equal_mean_free_paths": {"field along a": -2.71, "field along c": -5.05, "mean": -3.49}, "equal_relaxation_times": {"field along a": -0.444, "field along c": -2.12, "mean": -1.0}}}, "largest_change_of_a_component_with_finer_meshes_and_sheets_in_r²SCAN": {"equal_mean_free_paths": {"1e-10_m3_C": 0.013, "percent_of_the_largest_component": 0.2}, "equal_relaxation_times": {"1e-10_m3_C": 0.005, "percent_of_the_largest_component": 0.2}}}, "copper_calculated_likewise": {"Hall_coefficient_at_295_K_1e-10_m3_C": {"with_the_phonons'_scattering": {"r²SCAN": -0.399, "PBEsol": -0.389, "RPBE": -0.477}, "equal_mean_free_paths": {"r²SCAN": -0.357, "PBEsol": -0.358, "LAK": -0.35, "HSE06": -0.375}, "equal_relaxation_times": {"r²SCAN": -0.452, "PBEsol": -0.453, "LAK": -0.444, "HSE06": -0.472}}, "transverse_magnetoresistance_at_100_T_nm_percent": {"r²SCAN": 0.027, "PBEsol": 0.027, "LAK": 0.027, "HSE06": 0.028}}, "structure_in_r²SCAN": {"conventional_cell": {"lengths_A": [5.6658, 5.6658, 4.6032], "angles_deg": [90.0, 90.0, 120.0]}, "primitive_vectors_A": [[5.6658, 0.0, 0.0], [-2.8329, 4.9067, 0.0], [0.0, 0.0, 4.6032]], "fractional_sites": [["Sr", 0.0, 0.0, 0.0], ["Au", 0.3333, 0.6667, 0.0], ["Au", 0.6667, 0.3333, 0.0], ["Au", 0.5, 0.0, 0.5], ["Au", 0.0, 0.5, 0.5], ["Au", 0.5, 0.5, 0.5]]}, "run_times": ["r²SCAN relaxation of the crystal, with a search for lower electronic states, in our DFT code (6 atoms): 44 s on 32 vCPUs (Intel Xeon).", "r²SCAN Fermi sheets at 295 K, with their orbits in a magnetic field, in our DFT code, in which at least one calculation stopped for want of memory: 36 s on 16 vCPUs (AMD EPYC).", "r²SCAN Fermi sheets at 295 K, with their orbits in a magnetic field, in our DFT code (6 atoms): 67 s on 16 vCPUs (Intel Xeon).", "r²SCAN Fermi sheets at 0 K, with their orbits in a magnetic field, in our DFT code, 2 runs (6 atoms): 38 to 61 s each on 16 vCPUs (AMD EPYC 9R45, Intel Xeon).", "PBEsol Fermi sheets at 295 K, with their orbits in a magnetic field, in our DFT code, in which at least one calculation stopped for want of memory: 54 s on 16 vCPUs (Intel Xeon).", "PBEsol Fermi sheets at 295 K, with their orbits in a magnetic field, in our DFT code (6 atoms): 40 s on 16 vCPUs (Intel Xeon).", "LAK Fermi sheets at 295 K, with their orbits in a magnetic field, in our DFT code, in which at least one calculation stopped for want of memory: 57 s on 16 vCPUs (Intel Xeon).", "LAK Fermi sheets at 295 K, with their orbits in a magnetic field, in our DFT code (6 atoms): 84 s on 16 vCPUs (Intel Xeon).", "HSE06 Fermi sheets at 295 K, with their orbits in a magnetic field, in our DFT code, in which at least one calculation stopped for want of memory: 43 s on 16 vCPUs (AMD EPYC).", "HSE06 Fermi sheets at 295 K, with their orbits in a magnetic field, in our DFT code (6 atoms): 66 s on 16 vCPUs (AMD EPYC).", "r²SCAN with spin–orbit coupling Fermi sheets at 295 K, with their orbits in a magnetic field, in our DFT code, in which at least one calculation stopped for want of memory: 96 s on 16 vCPUs (AMD EPYC).", "r²SCAN with spin–orbit coupling Fermi sheets at 295 K, with their orbits in a magnetic field, in our DFT code (6 atoms): 77 s on 16 vCPUs (AMD EPYC 9755).", "r²SCAN Fermi sheets at 295 K, for the sum over their triangles, in our DFT code (6 atoms): 41 s on 16 vCPUs (Intel Xeon).", "PBEsol Fermi sheets at 295 K, for the sum over their triangles, in our DFT code (6 atoms): 18 s on 16 vCPUs (AMD EPYC).", "LAK Fermi sheets at 295 K, for the sum over their triangles, in our DFT code (6 atoms): 28 s on 16 vCPUs (AMD EPYC).", "HSE06 Fermi sheets at 295 K, for the sum over their triangles, in our DFT code (6 atoms): 42 s on 16 vCPUs (Intel Xeon).", "r²SCAN with spin–orbit coupling Fermi sheets at 295 K, for the sum over their triangles, in our DFT code (6 atoms): 113 s on 16 vCPUs (Intel Xeon)."]}